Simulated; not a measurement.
{"formula": "Sr3CrSb2O9", "space_group": "P-3m1", "property": "Mössbauer parameters", "of": {"nucleus": "121Sb"}, "method": {"name": "r²SCAN", "program": "dft", "known_error": "In our tests its isomer shifts missed 16 measured ones by 0.5 mm/s on average, and its quadrupole couplings missed 83 measured ones of various elements, three of them Sb's, by 10% in the median."}, "notes": ["The parameters are for atoms at rest. Velocities are for the γ ray of 37.13 keV. They are calculated without the U, on the structure and in the magnetic order that r²SCAN+U gave. The coupling is eQVzz, for the ground level's tabulated quadrupole moment Q of −543 mb (Stone, IAEA, INDC(NDS)-0833, 2021).", "The hyperfine field rests on the calculated magnetic order, leaves out its orbital and dipolar parts, and isn't given as a value. At Sb in Pd₂MnSb it was 15% too large (Phys. Rev. C 13, OSTI 7362589).", "The isomer shift is against InSb, from the density at the nucleus by a straight line that is fitted to the measured shifts of 16 sites. In our tests that line put InSb itself at +0.47 mm/s, and not at zero. How well it ranks similar crystals hasn't been tested.", "Spin–orbit coupling is left out, which can move the gradients at and beside Sb. In our tests it moved some heavy elements' by next to nothing, and Bi's in Bi₂Se₃ by over half.", "The gradients are those of the magnetic state, whose order, uneven filling of the orbitals or slight distortion can give a site a gradient or an asymmetry that the structure's symmetry forbids.", "The remaining notes are on the crystal's structure and ground state.", "r²SCAN+U can choose the wrong magnetic order, or give one to a crystal that really has none."], "caution": "The crystal's structure or ground state is in some doubt; see the notes after the results.", "values": {"sites": {"Sb": {"isomer_shift_mm_per_s": 4.02, "quadrupole_coupling_mm_per_s": 0.64, "Vzz_1e21_V_per_m2": -1.46, "asymmetry": 0, "Vzz_axis": "along c", "contact_hyperfine_field_T": null}}}, "structure": {"cell": {"a": 5.681, "c": 6.974}, "sites": [["Sr", "1a", 0, 0, 0], ["Sr", "2d", "1/3", "2/3", 0.3426], ["Cr", "1b", 0, 0, 0.5], ["Sb", "2d", "1/3", "2/3", 0.8247], ["O", "3e", 0.5, 0, 0], ["O", "6i", 0.1665, 0.8335, 0.6667]], "relaxed_in": "r²SCAN+U (U = 1 eV on Cr)", "starting_structure": "a calculated one from the Alexandria database"}, "ground_state": {"method": "r²SCAN+U", "program": "dft", "energy_above_hull_meV_per_atom": 93, "magnetic_order": "ferromagnetic"}, "notes_on_the_results": {"notes": ["At Sb the calculation gives a contact hyperfine field of +175.8 T, counted as positive along the crystal's net spin moment.", "By Löwdin's projections, Sb's valence shell holds 1.07 s and 1.78 p electrons, of which the p orbital along the axis of Vzz holds 0.60 electrons, and the two across it 0.59 each on average. These counts move charge from anions to cations, so they compare only between sites with like neighbours, and to about 0.03 electron. In our tests an imbalance of under 0.2 electron followed the gradient poorly. In a few test crystals an s electron was worth about −19 mm/s of shift, and a p electron +1.", "The remaining notes are on the crystal's structure and ground state.", "The electrons with a U may settle in several states, and this is the lowest that a search found in this cell.", "The ground state's Fermi level lies about 1.4 eV above a gap of about 0.6 eV, with 1 electron between them for every 15 atoms.", "The crystal comes out as a metal with its U, which suits insulators: a U favours moments, and an order of charges or orbitals that would open a gap can be missed."]}, "run_times": {"this_property": ["r²SCAN single point (15 atoms, 4×4×4 k-mesh, spin-polarised): 31 s on 4 vCPUs (Intel Xeon).", "r²SCAN single point, 2 runs (15 atoms, 525 k-points, spin-polarised): 19 to 25 s each on 16 vCPUs (Intel Xeon).", "r²SCAN single point with electric field gradients, 2 runs (15 atoms, spin-polarised): 19 s (525 k-points) and 24 s (972 k-points) on 16 vCPUs (Intel Xeon).", "Together these used 25 vCPU-minutes."]}}